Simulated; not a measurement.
{"formula": "Cu2ZnSnS4", "space_group": "I-4", "property": "formation and cohesive energy", "units": {"formation energy": "eV per atom", "cohesive energy": "eV per atom"}, "notes": ["The measured volume is a single paper's, mostly at room temperature, and other papers' can differ from it by 1 or 2%.", "These energies are for 0 K, without zero-point motion, and without spin–orbit coupling unless their method names it.", "The starting structure is a measured one from the Crystallography Open Database, with 8 atoms in the primitive cell.", "A method without structure_from relaxed the crystal itself. Its time sums all of its runs on this crystal, with any search of magnetic orders. A method with structure_from starts from that ground state, whose runs its time leaves out, and so does one with relaxed_again_from, which then relaxes the crystal by its own method. Runs on elements and free atoms, which many crystals share, are mostly left out too. Machines differ, so like runs' times can differ severalfold. K-points are counted before symmetry."], "calculated": {"the local density approximation": [{"method": "LDA", "program": "our DFT code", "notes": ["Its PAW files were made for PBE, and in tests two programs' LDA formation energies typically differed by 0.01 eV per atom, and by 0.02 in oxides."], "values": {"formation energy": -0.507}, "vCPU_hours": 0.09, "longest_run": "Our DFT code, LDA relaxation (8 atoms, 128 k-points, 5 steps): 13 s on 4 vCPUs (AMD EPYC)"}], "GGAs": [{"method": "BLYP", "program": "our DFT code", "values": {"formation energy": -0.494}, "vCPU_hours": 0.33, "longest_run": "Our DFT code, BLYP single point with band energies (8 atoms, 245 k-points, bands at 169 k-points): 59 s on 4 vCPUs (AMD EPYC)"}, {"method": "PBE", "program": "VASP 6.6.1", "values": {"formation energy": -0.462}}, {"method": "PBE", "program": "our DFT code", "values": {"formation energy": -0.465}, "vCPU_hours": 0.23, "longest_run": "Our DFT code, PBE single point with band energies (8 atoms, 245 k-points, bands at 242 k-points): 24 s on 4 vCPUs (AMD EPYC)"}, {"method": "PBEsol", "program": "our DFT code", "values": {"formation energy": -0.483}, "vCPU_hours": 0.097, "longest_run": "Our DFT code, PBEsol single point with band energies (8 atoms, 128 k-points, bands at 126 k-points): 14 s on 4 vCPUs (AMD EPYC)"}, {"method": "PBEsol", "program": "VASP 6.6.1", "values": {"formation energy": -0.48}}, {"method": "revPBE", "program": "our DFT code", "values": {"formation energy": -0.418}, "vCPU_hours": 0.23, "longest_run": "Our DFT code, revPBE single point (8 atoms, 600 k-points): 26 s on 4 vCPUs (AMD EPYC)"}, {"method": "RPBE", "program": "our DFT code", "values": {"formation energy": -0.414}, "vCPU_hours": 0.26, "longest_run": "Our DFT code, RPBE single point with band energies (8 atoms, 245 k-points, bands at 168 k-points): 58 s on 4 vCPUs (AMD EPYC)"}], "GGAs with dispersion forces": [{"method": "BEEF-vdW", "program": "VASP 6.6.1", "values": {"formation energy": -0.473}}, {"method": "optB86b-vdW", "program": "VASP 6.6.1", "values": {"formation energy": -0.494}}, {"method": "optB88-vdW", "program": "VASP 6.6.1", "values": {"formation energy": -0.524}}, {"method": "PBE+D3", "program": "our DFT code", "values": {"formation energy": -0.462}, "vCPU_hours": 0.12, "longest_run": "Our DFT code, PBE+D3 single point with band energies (8 atoms, 128 k-points, bands at 126 k-points): 37 s on 4 vCPUs (AMD EPYC)"}, {"method": "rev-vdW-DF2", "program": "VASP 6.6.1", "values": {"formation energy": -0.503}}, {"method": "revPBE+D3", "program": "our DFT code", "values": {"formation energy": -0.43}, "vCPU_hours": 0.1, "longest_run": "Our DFT code, revPBE+D3 relaxation (8 atoms, 128 k-points, 5 steps): 13 s on 4 vCPUs (AMD EPYC)"}, {"method": "rVV10", "program": "VASP 6.6.1", "values": {"formation energy": -0.5}}, {"method": "vdW-DF-cx", "program": "VASP 6.6.1", "values": {"formation energy": -0.478}}, {"method": "vdW-DF2", "program": "VASP 6.6.1", "values": {"formation energy": -0.544}}, {"method": "vdW-DF3-opt2", "program": "VASP 6.6.1", "values": {"formation energy": -0.504}}], "meta-GGAs": [{"method": "LAK", "program": "VASP 6.6.1", "values": {"formation energy": -0.627}}, {"method": "MS2", "program": "VASP 6.6.1", "values": {"formation energy": -0.413}}, {"method": "OFR2", "program": "VASP 6.6.1", "notes": ["In our tests this functional took one or more elements, which it isn't run on, to energies that seem too low by over 0.1 eV per atom. A compound could do the same."], "values": {"formation energy": -0.508}}, {"method": "r²SCAN", "program": "our DFT code", "values": {"formation energy": -0.574, "cohesive energy": 3.62}, "vCPU_hours": 0.096, "longest_run": "Our DFT code, r²SCAN single point with band energies (8 atoms, 128 k-points, bands at 126 k-points): 25 s on 4 vCPUs (AMD EPYC)"}, {"method": "r²SCAN", "program": "VASP 6.6.1", "values": {"formation energy": -0.578, "cohesive energy": 3.6}}, {"method": "r²SCAN", "program": "ABINIT 10.8.3", "values": {"formation energy": -0.576}}, {"method": "r²SCAN+D3", "program": "our DFT code", "values": {"formation energy": -0.567}, "vCPU_hours": 0.12, "longest_run": "Our DFT code, r²SCAN+D3 single point with band energies (8 atoms, 128 k-points, bands at 126 k-points): 47 s on 4 vCPUs (AMD EPYC)"}, {"method": "r²SCAN+D4", "program": "our DFT code", "values": {"formation energy": -0.579}, "vCPU_hours": 0.097, "longest_run": "Our DFT code, r²SCAN+D4 single point (8 atoms, 245 k-points): 24 s on 4 vCPUs (AMD EPYC)"}, {"method": "r²SCAN+rVV10", "program": "our DFT code", "values": {"formation energy": -0.575, "cohesive energy": 3.79}, "vCPU_hours": 0.13, "longest_run": "Our DFT code, r²SCAN+rVV10 single point (8 atoms, 75 k-points, spin-polarised): 15 s on 4 vCPUs (AMD EPYC)"}, {"method": "SCAN", "program": "VASP 6.6.1", "values": {"formation energy": -0.546}}, {"method": "r²SCAN+rVV10, corrected for spin–orbit coupling", "program": "our DFT code", "structure_from": "r²SCAN+rVV10", "spin_orbit_shift_from": {"formation energy": "r²SCAN+rVV10+SOC in our DFT code"}, "values": {"formation energy": -0.573}, "vCPU_hours": 0.062, "longest_run": "Our DFT code, r²SCAN+rVV10+SOC single point with band energies (8 atoms, 75 k-points, bands at 8 k-points): 14 s on 16 vCPUs (Intel Xeon)"}, {"method": "r²SCAN, corrected for spin–orbit coupling", "program": "our DFT code", "structure_from": "r²SCAN", "spin_orbit_shift_from": {"formation energy": "r²SCAN+SOC in our DFT code"}, "values": {"formation energy": -0.572}, "vCPU_hours": 0.022, "longest_run": "Our DFT code, r²SCAN+SOC single point with band energies (8 atoms, 75 k-points, bands at 8 k-points): 20 s on 4 vCPUs (AMD EPYC)"}], "hybrid functionals": [{"method": "B3LYP", "program": "our DFT code", "values": {"formation energy": -0.606}, "vCPU_hours": 1.4, "longest_run": "Our DFT code, B3LYP single point (8 atoms, 4×4×4 k-mesh, spin-polarised): 63 s on 16 vCPUs (AMD EPYC)"}, {"method": "HSE06", "program": "our DFT code", "values": {"formation energy": -0.59}, "vCPU_hours": 1.4, "longest_run": "Our DFT code, HSE06 single point (8 atoms, 4×4×4 k-mesh, spin-polarised): 2.0 min on 16 vCPUs (Intel Xeon)"}, {"method": "HSE06+D3", "program": "our DFT code", "values": {"formation energy": -0.58}, "vCPU_hours": 1.2, "longest_run": "Our DFT code, HSE06+D3 relaxation (8 atoms, 4×4×4 k-mesh, 4 steps): 58 s on 16 vCPUs (Intel Xeon)"}, {"method": "HSEsol", "program": "our DFT code", "values": {"formation energy": -0.606}, "vCPU_hours": 1.8, "longest_run": "Our DFT code, HSEsol single point (8 atoms, 4×4×4 k-mesh): 1.7 min on 16 vCPUs (Intel Xeon)"}, {"method": "PBE0", "program": "our DFT code", "values": {"formation energy": -0.599}, "vCPU_hours": 1.0, "longest_run": "Our DFT code, PBE0 single point (8 atoms, 4×4×4 k-mesh, spin-polarised): 49 s on 16 vCPUs (AMD EPYC)"}, {"method": "r²SCAN0", "program": "our DFT code", "values": {"formation energy": -0.674}, "vCPU_hours": 1.5, "longest_run": "Our DFT code, r²SCAN0 single point (8 atoms, 4×4×4 k-mesh, spin-polarised): 2.1 min on 16 vCPUs (AMD EPYC)"}, {"method": "r²SCANh", "program": "our DFT code", "values": {"formation energy": -0.614}, "vCPU_hours": 1.2, "longest_run": "Our DFT code, r²SCANh single point with band energies (8 atoms, 5×5×5 k-mesh, bands at 1 k-point): 62 s on 16 vCPUs (Intel Xeon)"}, {"method": "HSE06, corrected for spin–orbit coupling", "program": "our DFT code", "structure_from": "HSE06", "spin_orbit_shift_from": {"formation energy": "r²SCAN+SOC in our DFT code"}, "values": {"formation energy": -0.588}, "vCPU_hours": 0.17, "longest_run": "Our DFT code, HSE06+SOC single point (8 atoms, 3×3×3 k-mesh): 32 s on 16 vCPUs (AMD EPYC)"}]}, "without_a_value": [{"methods": ["AM05 in VASP"], "why": "It ran, and gave no value of this that we count. Its report says: Elemental S couldn't be calculated in AM05, so there is no formation energy."}, {"methods": ["revTPSS in VASP"], "why": "Our set-up doesn't run it."}, {"methods": ["r²SCAN-L in VASP"], "why": "Our set-up doesn't run it."}]}